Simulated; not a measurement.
{"formula": "Mn3RhAs4", "space_group": "P2/m", "property": "electric field gradients and quadrupole couplings", "method": {"name": "r²SCAN", "program": "dft", "known_error": "In our tests on 74 crystals, none a known magnet or with a U, 83 quadrupole couplings lay typically 10% from the measured ones, but small ones can be far off, and in four salts with nearly degenerate d orbitals Fe's Mössbauer splittings were mostly 1.6 to 3 times too large."}, "notes": ["The gradients are for atoms at rest. Vzz is the tensor's principal value of largest size. A coupling is the size of eQVzz/h, for the isotope's tabulated quadrupole moment Q (Stone, IAEA, INDC(NDS)-0833, 2021). A site's number counts its element's sites in the structure's order.", "The gradients are those of the magnetic state, whose order, uneven filling of the orbitals or slight distortion can give a site a gradient or an asymmetry that the structure's symmetry forbids. Where it makes a site's atoms differ, the largest is given. An NQR line leaves out the hyperfine field of that order, which would split it.", "The remaining notes are on the crystal's structure and ground state.", "r²SCAN can give a metal moments that are too large, or that the real one lacks, and can choose the wrong order.", "r²SCAN's large moments on Mn made several metals' volumes over 5% too large in our tests."], "caution": "Some of these results are doubtful; see the notes after them.", "structure": {"cell": {"a": 5.609, "b": 3.793, "c": 6.5, "beta": 90.16}, "sites": [["Mn", "1a", 0, 0, 0], ["Mn", "1d", 0.5, 0, 0], ["Mn", "1f", 0, 0.5, 0.5], ["Rh", "1h", 0.5, 0.5, 0.5], ["As", "2m", 0.2648, 0, 0.3374], ["As", "2n", 0.257, 0.5, 0.8333]], "relaxed_in": "r²SCAN", "starting_structure": "a calculated one from the Open Quantum Materials Database"}, "values": {"sites": {"Mn1": {"Vzz_1e21_V_per_m2": -2.55, "asymmetry": 0.26, "isotope": "55Mn", "quadrupole_coupling_size_MHz": 20.3, "highest_NQR_line_MHz": 6.02}, "Mn2": {"Vzz_1e21_V_per_m2": -2.27, "asymmetry": 0.27, "isotope": "55Mn", "quadrupole_coupling_size_MHz": 18.1, "highest_NQR_line_MHz": 5.35}, "Mn3": {"Vzz_1e21_V_per_m2": -2.8, "asymmetry": 0.0, "isotope": "55Mn", "quadrupole_coupling_size_MHz": 22.3, "highest_NQR_line_MHz": 6.7}, "Rh": {"Vzz_1e21_V_per_m2": -1.29, "asymmetry": 0.84}, "As1": {"Vzz_1e21_V_per_m2": 3.46, "asymmetry": 0.93, "Vzz_axis": "at 49° to its shortest bond (to Rh)", "isotope": "75As", "quadrupole_coupling_size_MHz": 26.0, "highest_NQR_line_MHz": 14.8}, "As2": {"Vzz_1e21_V_per_m2": 3.61, "asymmetry": 0.09, "Vzz_axis": "at 18° to its shortest bond (to Rh)", "isotope": "75As", "quadrupole_coupling_size_MHz": 27.1, "highest_NQR_line_MHz": 13.6}}}, "ground_state": {"method": "r²SCAN", "program": "dft", "energy_above_hull_meV_per_atom": 47, "magnetic_order": "ferromagnetic"}, "notes_on_the_results": {"notes": ["By Löwdin's projections, As1's p orbital along the axis of Vzz holds 1.25 electrons, and the two across it 1.29 each on average; As2's p orbital along the axis of Vzz holds 1.27 electrons, and the two across it 1.33 each on average. These counts move charge from anions to cations, so they compare only between sites with like neighbours, and to about 0.03 electron. In our tests an imbalance of under 0.2 electron followed the gradient poorly.", "At Mn1, Mn2, Mn3 and Rh, a coarser mesh of k-points may change the gradient by up to a quarter, or by 0.04 × 10²¹ V/m² where it is small.", "Where the asymmetry is near 1, Vzz's sign and axis say little.", "The remaining notes are on the crystal's structure and ground state.", "The crystal's relaxation moved far from the starting structure.", "The crystal's relaxation began in space group Pm with 8 atoms in the primitive cell, and ended within 0.03 Å of the higher symmetry of space group P2/m."]}, "run_times": {"this_property": ["r²SCAN single point with electric field gradients, 2 runs (8 atoms, spin-polarised): 2.4 min (1,344 k-points) and 4.9 min (2,880 k-points) on 16 vCPUs (AMD EPYC).", "r²SCAN single point (8 atoms, 672 k-points, spin-polarised): 94 s on 16 vCPUs (AMD EPYC).", "Together these used 2.4 vCPU-hours."]}}